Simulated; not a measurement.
{"subject": "Diffusion of one Ge adatom on Ta(100)", "series": ["Adatoms on Ta(100), in which the adatom changes", "Ge adatoms on metals' bcc (100) faces, in which the substrate's metal changes"], "substrate": "The cell has Ta₉₆ and one adatom, in 13.18 × 13.18 Å at 90°, and is 23.7 Å high. It was cut from the bcc crystal (a = 3.294 Å in r²SCAN+rVV10), and its lowest 32 atoms are held. The clean slab was relaxed in each semilocal method, also from one random shake, which found nothing lower by over 0.02 eV. No other reconstruction was tried, whatever the real face does.", "method": {"r²SCAN+rVV10": "Plane-wave PAW in the DFT code, with a cutoff of 450 eV (the middle of a smooth one), 3 × 3 k-points centred on Γ, Gaussian smearing of 0.15 eV extrapolated to zero, and a dipole correction. Sites and saddles were run without spin, unless a test of each found a lower magnetic state. Each site and saddle is converged to 0.03 eV/Å on DFT's own forces, and each saddle's DFT curvature along its path is negative or nearly zero, unless a doubt says otherwise. Forces had an SCF tolerance of 1e-6 eV an atom, which is looser than the default. Each energy had the default, and the program's search for lower electronic states.", "PBEsol": "Converged in the same way at its own lattice constant (-0.4%), with a cutoff of 420 eV. Its points began at r²SCAN+rVV10's, and it had no search of its own for other sites or paths.", "RPBE": "Converged in the same way at its own lattice constant (+1.4%), with a cutoff of 420 eV. Its points began at r²SCAN+rVV10's, and it had no search of its own for other sites or paths.", "search": "The learned potential PET-MAD-S v1.6.0, corrected to this case's 18 r²SCAN+rVV10 points, proposed the structures. From 5 unlike places it found 1 site and traced 1 path between sites, and 2 exchanges with one surface atom, of which DFT followed the lowest if it came within about 0.6 eV of the hops. Every energy here is DFT's, but which sites a saddle joins, and the stability of each point in other directions, rest on that corrected potential.", "left_out": "The energies have no zero-point or thermal part, and no spin–orbit coupling. The cell is neutral, and the surface has no defects but those named."}, "known_errors": ["Against 87 measured barriers on flat faces, mostly of metals, r²SCAN+rVV10's median error is 26% (0.08 eV), more often too high than too low, which misses our mark of 20%. Between cases that share an adatom or a substrate and differ by over 0.1 eV, it has the right order in 169 of 186 pairs, with a mean error of 47% of the mean difference. The measurements have errors too, and those of different laboratories sometimes differ severalfold. On the 67 that all three have, the median errors are 25% in r²SCAN+rVV10, 26% in PBEsol and 19% in RPBE.", "Against 26 measured adsorption energies of metal atoms, nearly all on metals, r²SCAN+rVV10's median error is 26% (0.53 eV; always guessing the measured median gives 15%), and it binds too strongly in 21. That misses our mark of 10%.", "A harder search from other starts, begun on another potential, was made for 24 random cases of this sort. It changed none of 31 barriers by over 0.03 eV, and 2 more had a value in only one of the searches. Rearranged structures are only met by chance, and it met one over 0.1 eV below the usual search's lowest in 1 of those cases. In one its lowest site was 1.6 eV (20%) higher.", "In 15 random cases on flat metals, two more layers with a finer k-mesh and more vacuum changed barriers by a mean of 0.01 eV (2% of their mean size) and at most 0.03 eV, and adsorption energies by a mean of 0.04 eV (1% or less of their mean size) and at most 0.14 eV. In 1 case the larger cell gave no barrier. In one more the two cells' lowest sites were unlike structures, 2.8 eV apart.", "In 11 random cases on flat metals, a wider cell changed barriers by a mean of 0.01 eV (3% of their mean size) and at most 0.07 eV, and adsorption energies by a mean of 0.04 eV (1% of their mean size) and at most 0.11 eV. In one more the two cells' lowest sites were unlike structures, 1.1 eV apart."], "meanings": "An adsorption energy is from the clean slab and the free atom, and is negative where the atom binds. A barrier for hopping is the highest saddle on the lowest route that was found from the adatom's lowest site to a copy of it, less that site's energy. A structure counts as rearranged, and not as a site, if an atom of the slab has left its place, or if the adatom lies over 2 Å below where it would touch the slab from above (by covalent radii). In an exchange the adatom takes a surface atom's place, and that atom becomes the adatom. Its barrier also counts from the lowest site.", "energies_eV": {"barrier for hopping, in the easiest direction": {"r²SCAN+rVV10": 2.188, "PBEsol": 2.074, "RPBE": 1.885}, "barrier for exchange with a surface atom": {"r²SCAN+rVV10": 2.526, "PBEsol": 2.373, "RPBE": 2.28}, "adsorption energy": {"r²SCAN+rVV10": -6.411, "PBEsol": -6.361, "RPBE": -5.415}, "energy after an exchange, from the adatom's lowest site": {"r²SCAN+rVV10": 2.19}}, "agreement_between_methods": ["The barrier for hopping spans 0.303 eV among these 3 methods, or 15% of their mean size.", "The adsorption energy spans 0.996 eV among these 3 methods, or 16% of their mean size.", "Of the easiest hop and exchange, the easiest hop is lower in r²SCAN+rVV10, PBEsol and RPBE.", "They agree on the sign of each energy that more than one of them gives."], "rates_per_second": {"about": "At 25, 100, 250 and 400 °C, for crossing one copy of that saddle from the site that its barrier counts from, by transition-state theory with no tunnelling or recrossing. Every method takes r²SCAN+rVV10's prefactors, which treat the adatom alone, on a held slab, as a quantum harmonic oscillator. The prefactors haven't been checked against measurements, and an error of 0.1 eV in a barrier changes a rate 49-fold at 25 °C and 5.6-fold at 400 °C.", "hopping, in the easiest direction": {"prefactor": "5.0e12, 5.0e12, 4.9e12, 4.9e12 (from vibrations of 5.2, 5.2 and 5.5 THz at the site, and 4.9 and 6.2 THz across the saddle)", "r²SCAN+rVV10": "5.2e-25, 1.4e-17, 4.1e-9, 2.0e-4", "PBEsol": "4.4e-23, 4.9e-16, 5.2e-8, 1.5e-3", "RPBE": "6.9e-20, 1.7e-13, 3.4e-6, 3.8e-2", "fastest_over_slowest": "1.3e5, 1.2e4, 8.3e2, 1.9e2"}, "exchange with a surface atom": {"prefactor": "5.0e12, 5.0e12, 4.9e12, 4.9e12 (assumed to be that for hopping in the easiest direction, so these rates may be tenfold off or more)", "r²SCAN+rVV10": "1.0e-30, 3.8e-22, 2.3e-12, 6.0e-7", "PBEsol": "3.9e-28, 4.4e-20, 6.8e-11, 8.4e-6", "RPBE": "1.4e-26, 8.0e-19, 5.4e-10, 4.2e-5", "fastest_over_slowest": "1.4e4, 2.1e3, 2.3e2, 69"}}, "routes_in_r²SCAN+rVV10": {"barrier for hopping, in the easiest direction": "Routes of this height span the whole plane. On the corrected potential one of them has 1 move, of 3.3 Å, and advances by (3.3, 0.0) Å.", "barrier for exchange with a surface atom": "On the corrected potential the Ta atom that is pushed out ends 4.2 Å from where the adatom was."}, "sites_and_saddles_in_r²SCAN+rVV10": {"lowest site": {"place": "a fourfold hollow", "nearest_neighbours_A": "4 Ta at 2.66, 1 Ta at 2.84", "height_over_the_clean_slab's_outermost_atom_A": 1.35, "most_displaced_atom_of_the_slab": "Ta, by 0.09 Å", "adatom's_Bader_charge_e": -1.14, "adatom's_Hirshfeld_moment_muB": 0.0, "change_in_the_work_function_eV": 0.1, "atoms_around_the_adatom_A": "Ge 0.00 0.00 0.00; Ta 1.65 1.65 -1.26; Ta 1.65 -1.65 -1.26; Ta -1.65 1.65 -1.26; Ta -1.65 -1.65 -1.26; Ta 0.00 0.00 -2.84"}, "saddle of the hop": {"energy_over_the_lowest_site_eV": 2.188, "place": "a bridge", "nearest_neighbours_A": "2 Ta at 2.52", "height_over_the_clean_slab's_outermost_atom_A": 1.62, "most_displaced_atom_of_the_slab": "Ta, by 0.34 Å", "adatom's_Bader_charge_e": -0.66, "adatom's_Hirshfeld_moment_muB": 0.0, "change_in_the_work_function_eV": 0.09, "adatom's_rough_share_of_the_motion_along_the_path": 0.95, "atoms_around_the_adatom_A": "Ge 0.00 0.00 0.00; Ta 1.98 0.00 -1.55; Ta -1.98 0.00 -1.55; Ta 0.00 -1.60 -2.95; Ta 0.00 1.60 -2.95; Ta 1.70 -3.25 -1.61; Ta -1.70 -3.25 -1.61; Ta -1.70 3.26 -1.61; Ta 1.70 3.26 -1.61"}, "saddle of the exchange": {"energy_over_the_lowest_site_eV": 2.526, "nearest_neighbours_A": "1 Ta at 2.58, 1 Ta at 2.62, 2 Ta at 2.75", "height_over_the_clean_slab's_outermost_atom_A": 0.78, "most_displaced_atom_of_the_slab": "Ta, by 1.65 Å, with its neighbours 1 Ge at 2.62, 1 Ta at 2.64, 2 Ta at 2.69, 1 Ta at 3.10 Å", "adatom's_Bader_charge_e": -1.0, "adatom's_Hirshfeld_moment_muB": 0.0, "change_in_the_work_function_eV": 0.04, "adatom's_rough_share_of_the_motion_along_the_path": 0.56, "atoms_around_the_adatom_A": "Ge 0.00 0.00 0.00; Ta 0.86 0.86 -2.28; Ta -1.85 -1.85 0.08; Ta -0.87 2.51 -0.72; Ta 2.51 -0.87 -0.72; Ta 0.66 -2.42 -2.06; Ta -2.42 0.66 -2.06; Ta 2.43 2.43 -0.80; Ta -0.84 -0.84 -3.90"}, "end of the exchange": {"energy_over_the_lowest_site_eV": 2.19, "nearest_neighbours_A": "1 Ta at 2.56, 1 Ta at 2.57, 2 Ta at 2.73, 1 Ta at 3.05, 2 Ta at 3.06", "height_over_the_clean_slab's_outermost_atom_A": 0.01, "most_displaced_atom_of_the_slab": "Ta, by 2.27 Å, with its neighbours 1 Ge at 2.57, 2 Ta at 2.68, 1 Ta at 2.70, 1 Ta at 2.86 Å", "place": "in the place of the atom that it pushed out", "adatom's_Bader_charge_e": -1.0, "adatom's_Hirshfeld_moment_muB": 0.0, "change_in_the_work_function_eV": -0.09, "atoms_around_the_adatom_A": "Ge 0.00 0.00 0.00; Ta 1.46 1.46 -1.51; Ta -1.61 -1.61 1.20; Ta 1.36 -1.92 -1.39; Ta -1.92 1.36 -1.39; Ta -1.88 -1.88 -1.47; Ta 3.05 -0.24 -0.03; Ta -0.24 3.05 -0.03; Ta -0.24 -0.24 -3.09; Ta -3.75 -0.39 0.14; Ta -0.39 -3.75 0.14"}}, "clean_surface": {"work_function_eV": {"r²SCAN+rVV10": 3.9, "PBEsol": 3.87, "RPBE": 3.62}, "top_layer's_d_band_centre_from_the_Fermi_level_eV": {"r²SCAN+rVV10": {"Ta": 0.92}}}, "free_atom": {"moment_muB": {"r²SCAN+rVV10": 2.0, "PBEsol": 2.0, "RPBE": 2.0}}, "run_times": ["r²SCAN+rVV10 relaxation of a bulk metal in the DFT code (1 atoms): 12 s on 8 vCPUs (AMD EPYC).", "r²SCAN+rVV10 relaxation of a clean slab (96 atoms): 1,426 s on 16 vCPUs (AMD EPYC).", "search for sites and paths on the learned potential PET-MAD-S v1.6.0 (97 atoms): 223 s on 8 vCPUs (AMD EPYC).", "r²SCAN+rVV10 single points that steer the search in the DFT code, 3 runs (97 atoms): 12 to 25 s each on one H100.", "search for sites and paths on the learned potential PET-MAD-S v1.6.0, corrected to the DFT points so far, 2 runs (97 atoms): 180 to 279 s each on 8 vCPUs (AMD EPYC, Intel Xeon).", "r²SCAN+rVV10 points that settle a minimum, and its search for lower states, in the DFT code, 2 runs (97 atoms): 76 to 87 s each on one H100.", "r²SCAN+rVV10 points that settle a saddle, and its search for lower states, in the DFT code, 2 runs (97 atoms): 76 to 94 s each on one H100.", "r²SCAN+rVV10 single point of a clean slab, with the search for lower states, in the DFT code (96 atoms): 3,203 s on 16 vCPUs (AMD EPYC).", "r²SCAN+rVV10 states of a free atom in the DFT code (1 atoms): 199 s on 8 vCPUs (Intel Xeon).", "r²SCAN+rVV10 single points for the adatom's vibrations in the DFT code, 2 runs (97 atoms): 34 to 35 s each on one H100.", "PBEsol relaxation of a bulk metal in the DFT code (1 atoms): 8 s on 8 vCPUs (AMD EPYC).", "PBEsol relaxation of a clean slab, 2 runs (96 atoms): 50 to 502 s each on 16 vCPUs (AMD EPYC).", "PBEsol single point of a clean slab, with the search for lower states, in the DFT code (96 atoms): 601 s on 16 vCPUs (AMD EPYC).", "PBEsol states of a free atom in the DFT code (1 atoms): 44 s on 8 vCPUs (Intel Xeon).", "PBEsol points that settle a minimum, and its search for lower states, in the DFT code (97 atoms): 36 s on one H100.", "PBEsol points that settle a saddle, and its search for lower states, in the DFT code, 2 runs (97 atoms): 44 to 82 s each on one H100.", "RPBE relaxation of a bulk metal in the DFT code (1 atoms): 9 s on 8 vCPUs (AMD EPYC).", "RPBE relaxation of a clean slab, 2 runs (96 atoms): 108 to 612 s each on 16 vCPUs (AMD EPYC, Intel Xeon).", "RPBE single point of a clean slab, with the search for lower states, in the DFT code (96 atoms): 774 s on 16 vCPUs (Intel Xeon).", "RPBE states of a free atom in the DFT code (1 atoms): 73 s on 8 vCPUs (AMD EPYC 9755).", "RPBE points that settle a minimum, and its search for lower states, in the DFT code (97 atoms): 48 s on one H100.", "RPBE points that settle a saddle, and its search for lower states, in the DFT code, 2 runs (97 atoms): 48 to 53 s each on one H100."]}